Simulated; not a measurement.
{"formula": "TaMnFeAl", "space_group": "F-43m", "property": "Bader charges", "method": {"name": "r²SCAN, with Bader's analysis of the density", "program": "our DFT code", "known_error": "In our tests on over 100 crystals, our DFT code's and VASP's mean charges of an element differed by 0.01 e in the median, and by about 0.3 e at most, in perchlorates, where our DFT code's match a calculation with all the electrons."}, "notes": ["A Bader charge is not an oxidation state: in a salt it's usually smaller, and in an alloy it also counts how the atoms share the space.", "Our own script averages the atoms' charges, and gives any maximum of the density on a bond between two like atoms of a non-metal or metalloid to those atoms.", "Electrons between the atoms, as in an electride, count as an atom's unless the density has a maximum there.", "The values leave out spin–orbit coupling.", "The remaining notes are on the crystal's structure and ground state.", "r²SCAN puts the magnetic metals Cr, Fe and Co too low in energy beside many of their compounds, so one that has been made can seem unstable, most of all where that element is among its competing phases.", "r²SCAN can give a metal moments that are too large, or that the real one lacks, and can choose the wrong order."], "structure": {"cell": {"a": 6.119}, "sites": [["Ta", "4a", 0, 0, 0], ["Mn", "4c", 0.25, 0.25, 0.25], ["Fe", "4d", 0.75, 0.75, 0.75], ["Al", "4b", 0.5, 0.5, 0.5]], "relaxed_in": "r²SCAN", "starting_structure": "a calculated one from the Open Quantum Materials Database"}, "values": {"mean_charges_e": {"Ta": 0.47, "Mn": -0.43, "Fe": -0.81, "Al": 0.77}, "mean_basin_volumes_Å3": {"Ta": 16.4, "Mn": 14.7, "Fe": 15.5, "Al": 10.7}}, "ground_state": {"method": "r²SCAN", "program": "our DFT code", "energy_above_hull_meV_per_atom": 74, "magnetic_order": "ferrimagnetic"}, "run_times": {"this_property": ["Our DFT code, r²SCAN single point with Bader charges (4 atoms, 16×16×16 k-mesh, spin-polarised): 1.8 min on 4 vCPUs (AMD EPYC)."]}}